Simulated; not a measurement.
{"formula": "CrAu5", "space_group": "Amm2", "property": "plasma frequency and Fermi velocity", "method": {"name": "r²SCAN", "program": "The DFT code and BoltzTraP2 26.3.1", "known_error": "In our tests on 28 metals, its plasma frequencies missed the measured ones by 13% in the median and were mostly too high, most of all in the magnets Fe and FeSn, at 1.7 and 2.6 times the measured."}, "notes": ["BoltzTraP2 interpolated the bands from 5684 irreducible k-points. The sums over the Fermi surface are at 300 K, without spin–orbit coupling, averaged over magnetic domains. The plasma frequency is Drude's, unscreened. All electrons are taken to have one mean free path λ, which isn't calculated. Correlations that make electrons heavier are left out.", "These are the figures of the magnetic order that is given, and can change much with that order.", "The remaining notes are on the crystal's structure and ground state.", "r²SCAN puts the magnetic metals Cr, Fe and Co too low in energy beside many of their compounds, so one that has been made can seem unstable, most of all where that element is among its competing phases.", "r²SCAN can give a metal moments that are too large, or that the real one lacks, and can choose the wrong order."], "caution": "The crystal's structure or ground state is in some doubt; see the notes after the results.", "structure": {"cell": {"a": 4.795, "b": 2.902, "c": 14.879}, "sites": [["Cr", "2a", 0, 0, 0], ["Au", "2a", 0, 0, 0.3375], ["Au", "2a", 0, 0, 0.662], ["Au", "2b", 0.5, 0, 0.2217], ["Au", "2b", 0.5, 0, 0.553], ["Au", "2b", 0.5, 0, 0.8894]], "relaxed_in": "r²SCAN", "starting_structure": "a calculated one from the Alexandria database"}, "values": {"plasma_frequency_eV": 5.13, "rms_fermi_velocity_1e5_m_per_s": 7.81, "resistivity_times_mean_free_path_1e-16_ohm_m2": 15.4, "lowest_plasma_frequency_eV": 4.72, "highest_plasma_frequency_eV": 5.61, "resistivity_times_mean_free_path_along_best_axis_1e-16_ohm_m2": 13.9, "resistivity_times_mean_free_path_along_worst_axis_1e-16_ohm_m2": 17.1}, "ground_state": {"method": "r²SCAN", "program": "dft", "energy_above_hull_meV_per_atom": 38, "magnetic_order": "antiferromagnetic"}, "notes_on_the_results": {"notes": ["The plasma frequency is 5.61 eV along b, 5.01 along c and 4.72 along a, with a root mean square of 5.13. On their own k-mesh, these sums have 0.28 states per eV and atom at the Fermi level.", "The resistivity times λ is 13.9 × 10⁻¹⁶ Ω m² along b, 15.5 along c and 17.1 along a, with a harmonic mean of 15.4.", "The remaining notes are on the crystal's structure and ground state.", "Another structure of this formula, one from Alexandria in space group Cmmm, lies 22 meV per atom below the crystal.", "In its magnetic order, a distortion strains the crystal by up to 0.3% and shifts atoms by up to 0.01 Å, which is averaged out in the structure that is given."]}, "run_times": {"this_property": ["r²SCAN single point with band energies, 26 runs (12 atoms, 486 k-points, spin-polarised): from 66 s (bands at 415 k-points) to 4.7 min (bands at 437 k-points) on 16 vCPUs, summing to 65 min.", "BoltzTraP2, band interpolation and Boltzmann transport, 4 runs (12 atoms, 14 bands): from 14 s (107 irreducible k-points) to 35 s (2,076 irreducible k-points) on 4 vCPUs (AMD EPYC), summing to 86 s.", "BoltzTraP2, band interpolation and Boltzmann transport (12 atoms, 14 bands, 5,684 irreducible k-points): 1.8 min on 32 vCPUs (AMD EPYC).", "Together these used 18 vCPU-hours."]}}